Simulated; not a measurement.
{"formula": "TiMoP", "space_group": "P-62m", "property": "orbital make-up of the electronic states", "method": {"name": "r²SCAN, with Löwdin's projections of the states", "program": "our DFT code", "known_error": "In our tests on 61 crystals, our DFT code and VASP agreed within 0.05 eV on a centre and 1 point on a share nine times in ten, but another choice of orbitals often changes a share by 10 to 60% of itself, and typically moves a centre by 0.1 eV, or by 0.3 for an early metal's d and 0.7 for a metal's p."}, "notes": ["Our DFT code projects the states on free atoms' orbitals, made orthogonal by Löwdin's method, and our own script averages over energy, so counts and shares are approximate.", "A shell's centre is the mean energy of the middle 80% of its filled states, over all its element's atoms, and its marks are the means around their 10% and 90% points. Its count includes its share of the bonds, so a formally empty shell has one too.", "Energies are from the Fermi level, and states are counted down to −17 eV. A shell may have gaps between its marks, so its centre is a mean and needn't be a level. Weight in a distant band can pull a mark far out, and the centre too.", "Densities of states are of both spins, and are converged to about 5%, except beside narrow peaks and in dips. Those at the Fermi level are averaged over about 0.1 eV, so beside a steep edge they take in its tail.", "The rest of the states lies in shells that aren't named, such as most elements' outer s, or in no orbital, as between the atoms. Most metals' empty p shells aren't projected on, so their neighbours' counts and shares take in part of that weight."], "structure": {"cell": {"a": 6.717, "c": 3.286}, "sites": [["Ti", "3f", 0.4028, 0, 0], ["Mo", "3g", 0.7414, 0, 0.5], ["P", "1a", 0, 0, 0], ["P", "2d", "1/3", "2/3", 0.5]], "relaxed_in": "r²SCAN", "starting_structure": "a calculated one, made by putting other elements into a structure from the Materials Project or the Crystallography Open Database and relaxing it with the learned potential PET-OMat"}, "values": {"filled_shells": {"Ti 3d": {"electrons_per_atom": 2.9, "centre_eV": -2.15, "lower_mark_eV": -5.7, "upper_mark_eV": -0.5}, "Mo 4d": {"electrons_per_atom": 5.6, "centre_eV": -2.46, "lower_mark_eV": -6.3, "upper_mark_eV": -0.5}, "P 3p": {"electrons_per_atom": 3.6, "centre_eV": -4.74, "lower_mark_eV": -6.4, "upper_mark_eV": -2.0}}, "states_at_the_fermi_level_per_eV_per_atom": 0.34, "mean_states_per_eV_per_atom_in_ranges_from_the_fermi_level": {"−1.5 to 0 eV": 0.72, "−0.3 to 0 eV": 0.43, "0 to 0.3 eV": 0.31, "0 to 1.5 eV": 0.52}, "shares_at_the_fermi_level_percent": {"Mo 4d": 53, "Ti 3d": 34, "P 3p": 7, "the rest": 5}, "states_at_the_fermi_level_per_eV_per_atom_of_its_element": {"Ti 3d": 0.35, "Mo 4d": 0.54, "P 3p": 0.074}}, "ground_state": {"method": "r²SCAN", "program": "our DFT code", "energy_above_hull_meV_per_atom": 0, "magnetic_order": "none"}, "notes_on_the_results": {"notes": ["Within 1.5 eV of the Fermi level the density of states, per eV and atom and averaged over about 0.1 eV, is highest (1.24) at −0.65 eV. It stays above half of that from −1.03 to −0.33 eV. Within 1.5 eV of the Fermi level it is lowest (0.13) at +0.40 eV."]}, "run_times": {"this_property": ["Our DFT code, r²SCAN single point with density of states (9 atoms, 396 k-points, 2,880-point k-mesh for the density of states): 24 s on 16 vCPUs (AMD EPYC)."]}}